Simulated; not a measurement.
{"formula": "CrPd12Al3", "space_group": "P4/mmm", "property": "altermagnetism and spin splitting", "method": {"name": "r²SCAN", "program": "dft", "known_error": "Its classing of a given order agreed with a second analysis for all 137 antiferromagnets in our tests, so it is as sure as the calculated order and structure."}, "notes": ["In the calculated order, spins are opposed in all of the Cr–Cr pairs at 3.88 Å and in none at 5.49 Å. The real crystal's pattern can be another.", "The remaining notes are on the crystal's structure and ground state.", "r²SCAN puts the magnetic metals Cr, Fe and Co too low in energy beside many of their compounds, so one that has been made can seem unstable, most of all where that element is among its competing phases.", "r²SCAN can give a metal moments that are too large, or that the real one lacks, and can choose the wrong order."], "structure": {"cell": {"a": 3.884, "c": 15.448}, "sites": [["Cr", "1a", 0, 0, 0], ["Pd", "1c", 0.5, 0.5, 0], ["Pd", "1d", 0.5, 0.5, 0.5], ["Pd", "2h", 0.5, 0.5, 0.2502], ["Pd", "4i", 0, 0.5, 0.1266], ["Pd", "4i", 0, 0.5, 0.3752], ["Al", "1b", 0, 0, 0.5], ["Al", "2g", 0, 0, 0.2529]], "relaxed_in": "r²SCAN", "starting_structure": "a calculated one from the Alexandria database"}, "values": {"is_altermagnet": false, "largest_spin_moment_within_a_sphere_μB": 3.36}, "ground_state": {"method": "r²SCAN", "program": "dft", "energy_above_hull_meV_per_atom": 36, "magnetic_order": "antiferromagnetic"}, "notes_on_the_results": {"notes": ["It isn't an altermagnet, since a translation takes one spin's atoms to the other's, which makes the two spins' bands the same at every k-point. None of the orders that were searched is one."]}}